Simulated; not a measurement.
{"title": "On amorphous GaF₃, one Ga atom takes 1 NH₃", "sort": "ligand addition", "process": "A model of a step in thermal atomic layer etching. Materials and reagents are varied systematically, so this pair needn't be a known or workable etch.", "surface": "amorphous GaF₃. The reacting atom is one of the top Ga atoms, chosen for its low coordination. It starts with 5 F as neighbours, of which 1 F is terminal.", "notation": "Each energy is that of its equation's right side less the left, so it's negative where energy is released. What isn't in square brackets is a gas.", "series": [{"series": "On fluorides and fluorinated surfaces, a metal atom takes 1 NH₃", "what_changes": "the surface", "here": "amorphous GaF₃"}, {"series": "On surfaces of GaF₃, a metal atom takes 1 NH₃", "what_changes": "the face or the site", "here": "amorphous GaF₃"}, {"series": "On amorphous GaF₃, one Ga atom takes 1 of a neutral base", "what_changes": "the ligand", "here": "NH₃"}, {"series": "On amorphous GaF₃, one Ga atom takes one NH₃ after another", "what_changes": "their number", "here": 1}], "method": {"slab": "The slab is the lowest of 16 melts that were quenched within about 25 ps by the learned potential PET-MAD with D3(BJ). Both its sides were relaxed in r²SCAN+rVV10 before its lowest atoms were held. For this record DFT relaxed all but the 37 held atoms of the slab's 96 (Ga₂₄F₇₂), in a periodic cell of 11.80 by 11.80 Å at 90° (1.39 nm²) that is 30 Å high.", "dft": "Plane-wave PAW DFT in our DFT code, with a cutoff of 570 eV (around which the plane waves fade out), the Γ point alone, Gaussian smearing of 0.02 eV and a dipole correction. Each gas is one molecule in a box, at the same cutoff. Structures were converged on r²SCAN+rVV10's own forces, to 0.03 eV/Å unless a doubt says otherwise, by our optimiser, in which a learned potential only chooses the next point. Each energy is then a single point with a search for lower electronic states, magnetic ones included. The values in HSE06-D3(BJ), rev-vdW-DF2, RPBE and ωB97M-V are such single points on r²SCAN+rVV10's structures, and not those methods' own minima or saddles. RPBE has no dispersion term, so can put a state that dispersion binds, as it does a large adsorbed molecule, far too high.", "search": "Each changed surface was searched with the potential PET-MAD-S 1.6, learned from r²SCAN without spin, with D3(BJ) added, in 144 to 672 relaxations from random starts, short hot dynamics, ligands placed anew and hops of anions. Only forms in which every ligand is whole and bonded to the reacting atom, and no other metal atom has moved by over 1.6 Å, were counted. Those counts include a deeper search, from new starts and with more moves of anions, for the surface without its Ga atom and 3 F. The vacancy was also searched without the limit on moves. Molecules' shapes and spins were searched with the learned potential OrbMol-v2. DFT relaxed the lowest one or few of each, and its own lowest is given. A lower form may exist."}, "known_errors": ["This sort of step hasn't been checked against measurements on surfaces.", "A search with twice the effort and another seed led DFT to a form of one of the changed surfaces over 0.1 eV lower in 11 of 46 repeated cases (by up to 1.33 eV). Those repeats were made without any deeper search. On halides, slabs with 1.5 to 2.1 times the atoms changed 12 cases' energies by 0.076 eV on average (2.1% of their mean size), and by at most 0.22. VASP, on the same structures and where it found the same total moments, changed 26 cases' energies by 0.035 eV on average (1.3% of their mean size), and by at most 0.18. A finer k-mesh changed 24 cases' energies by 0.007 eV on average (0.2% of their mean size), and by at most 0.08.", "With two or more ligands on the atom, one search alone can miss a far lower form. ", "Molecules and crystals passed our check of the changes between like cases, against measured or tabulated enthalpies, which include the vibrations that these energies lack. r²SCAN+rVV10's mean errors, with their shares of the enthalpies' mean size, were 0.17 eV (5%) for 19 sublimations of halides, 0.10 eV (9%) for 13 gaseous dimers and adducts, 0.31 eV (33%) for 9 gas reactions that each exchange two to four F for Cl (half of it from InF₃ alone) and 0.33 eV (35%) for 4 reactions that form gaseous acetylacetonates. In the first two groups its values mostly lie above the enthalpies. On r²SCAN+rVV10's structures the four shares were 4, 8, 50 and 52% in HSE06-D3(BJ); 11, 10, 39 and 46% in rev-vdW-DF2; 43, 42, 41 and 53% in RPBE; 4, 5, 35 and 24% in ωB97M-V.", "Energies are electronic ones, extrapolated to no smearing, with no zero-point, thermal or entropy terms and no spin–orbit coupling. They hold for this slab and coverage, and the slab's size wasn't varied for this case.", "These are differences between minima. No barrier was calculated, nor any decomposition of the ligands, and each gas is the one written molecule, though some would condense or form larger ones."], "doubts": ["An amorphous surface has many unlike sites, and this is one site of one small model."], "values": [{"quantity": "energy to take up the last ligand", "definition": "[the starting surface] + NH₃ → [the surface with 1 NH₃ on its Ga atom]", "eV": {"r²SCAN+rVV10": -1.7, "HSE06-D3(BJ)": -1.55, "rev-vdW-DF2": -1.48, "RPBE": -0.74, "ωB97M-V": -1.59}, "agreement": "The 4 methods with dispersion agree on the sign, and span 0.22 eV, or 13% of r²SCAN+rVV10's value. RPBE, without dispersion, has the same sign as r²SCAN+rVV10."}, {"quantity": "energy for the atom to leave with its ligands", "definition": "[the surface with 1 NH₃ on its Ga atom] → [the surface without its Ga atom and 3 F] + GaF₃(NH₃)", "eV": {"r²SCAN+rVV10": 3.07, "HSE06-D3(BJ)": 2.68, "rev-vdW-DF2": 2.39, "RPBE": 1.12, "ωB97M-V": 2.91}, "agreement": "The 4 methods with dispersion agree on the sign, and span 0.68 eV, or 22% of r²SCAN+rVV10's value. RPBE, without dispersion, has the same sign as r²SCAN+rVV10."}, {"quantity": "energy for the atom to leave as its plain halide", "definition": "[the starting surface] → [the surface without its Ga atom and 3 F] + GaF₃", "eV": {"r²SCAN+rVV10": 3.1, "HSE06-D3(BJ)": 2.78, "rev-vdW-DF2": 2.46, "RPBE": 1.69, "ωB97M-V": 2.98}, "agreement": "The 4 methods with dispersion agree on the sign, and span 0.64 eV, or 21% of r²SCAN+rVV10's value. RPBE, without dispersion, has the same sign as r²SCAN+rVV10."}, {"quantity": "energy of the whole removal from this site", "definition": "[the starting surface] + NH₃ → [the surface without its Ga atom and 3 F] + GaF₃(NH₃)", "eV": {"r²SCAN+rVV10": 1.37, "HSE06-D3(BJ)": 1.12, "rev-vdW-DF2": 0.91, "RPBE": 0.38, "ωB97M-V": 1.32}, "agreement": "The 4 methods with dispersion agree on the sign, and span 0.46 eV, or 34% of r²SCAN+rVV10's value. RPBE, without dispersion, has the same sign as r²SCAN+rVV10."}, {"quantity": "energy of the vacancy's healing", "definition": "[the surface without its Ga atom and 3 F] → [the surface without its Ga atom and 3 F, with its other metal atoms free to change sites]", "eV": {"HSE06-D3(BJ)": 0.04, "rev-vdW-DF2": -0.03, "RPBE": 0.35}}], "notes": ["The energies of leaving and removal are to the vacancy at the atom's own site. Adding the energy of healing gives them once its neighbours have moved."], "states": {"about": "All of these are r²SCAN+rVV10's, unless a key names another method. An atom's number is its place in the cell, and a bonded neighbour is any atom within about 1.3 times the sum of the covalent radii. A slab's gap and edges are those of the whole thin slab at its k-points, surface states and underside included, so they aren't the material's own. Where a molecule has no bound empty level, its LUMO is a state of its box. The dipole is the whole cell's, and is positive where its positive end is on top. Numbers differ from state to state. Positions are those of the reacting atom, its ligands and their bonded neighbours, or of the atoms around a vacancy, with the vacuum along +z.", "each": [{"state": "the starting surface", "formula": "Ga₂₄F₇₂", "bonded_neighbours_Å": {"Ga78": "F61 1.71, F7 1.83, F3 1.85, F26 1.97, F21 2.09"}, "bonds_that_tie_it_to_the_surface_Å": {"Ga78": [1.83, 1.85, 1.97, 2.09]}, "bader_charges_e": {"Ga78": 2.18}, "gap_eV": {"r²SCAN+rVV10": 4.3, "HSE06-D3(BJ)": 5.83}, "band_edges_from_the_vacuum_eV": {"r²SCAN+rVV10": {"highest_filled": -9.67, "lowest_empty": -5.37}, "HSE06-D3(BJ)": {"highest_filled": -10.86, "lowest_empty": -5.03}}, "dipole_e_Å": -0.21, "positions_Å": "F3 10.85 13.20 14.42; F7 8.50 12.63 12.60; F21 9.53 10.95 14.22; F26 8.63 14.87 13.99; F61 8.07 12.76 15.72; Ga78 9.02 12.97 14.32"}, {"state": "the surface with 1 NH₃ on its Ga atom", "formula": "Ga₂₄NH₃F₇₂", "other_starts_relaxed_by_dft_lie_higher_by_eV": [0.26, 0.26, 0.27], "bonded_neighbours_Å": {"Ga78": "F61 1.73, F7 1.92, F26 1.93, F3 1.93, N97 1.99"}, "bonds_that_tie_it_to_the_surface_Å": {"Ga78": [1.92, 1.93, 1.93]}, "ligands'_bonds_to_metal_atoms_Å": ["NH₃: N97–Ga78 1.99"], "rise_from_its_starting_place_Å": 0.18, "bader_charges_e": {"Ga78": 2.11, "N97": -1.18, "sum over the ligands": 0.21}, "gap_eV": {"r²SCAN+rVV10": 4.59, "HSE06-D3(BJ)": 6.11}, "band_edges_from_the_vacuum_eV": {"r²SCAN+rVV10": {"highest_filled": -9.46, "lowest_empty": -4.87}, "HSE06-D3(BJ)": {"highest_filled": -10.62, "lowest_empty": -4.51}}, "positions_Å": "F3 10.88 12.77 14.34; F7 8.53 13.02 12.96; F26 8.29 15.44 14.01; F61 8.43 13.27 15.86; Ga78 9.30 13.88 14.50; N97 10.62 15.20 15.20; H98 10.70 15.04 16.20; H99 10.32 16.18 15.05; H100 11.56 15.14 14.82"}, {"state": "NH₃", "formula": "NH₃", "bader_charges_e": {"N1": -1.05}}, {"state": "the surface without its Ga atom and 3 F", "formula": "Ga₂₃F₆₉", "other_starts_relaxed_by_dft_lie_higher_by_eV": [0.23, 0.3, 0.41, 0.44], "bonded_neighbours_Å": {"F7": "Ga89 1.86, Ga78 1.90", "Ga89": "F20 1.72, F7 1.86, F27 1.88, F69 1.89, F19 1.99", "F20": "Ga89 1.72", "Ga85": "F19 1.84, F14 1.89, F2 1.89, F27 1.91, F42 1.91, F36 1.92", "F58": "Ga88 1.86, Ga91 2.01", "Ga88": "F58 1.86, F56 1.89, F51 1.90, F52 1.90, F45 1.91, F43 1.96", "Ga92": "F10 1.86, F34 1.87, F14 1.88, F21 1.88, F68 1.89, F35 1.91", "Ga91": "F3 1.72, F35 1.82, F56 1.90, F9 1.92, F58 2.01"}, "gap_eV": {"r²SCAN+rVV10": 4.92, "HSE06-D3(BJ)": 6.46}, "dipole_e_Å": 0.08, "positions_Å": "F7 -3.28 12.75 12.70; F20 -2.81 10.22 14.37; F58 -3.28 16.38 13.69; Ga85 0.28 12.53 12.82; Ga88 -4.76 16.15 12.58; Ga89 -2.33 11.18 13.03; Ga91 -2.24 17.69 12.59; Ga92 -0.26 15.35 10.89"}, {"state": "GaF₃(NH₃)", "formula": "GaNH₃F₃", "bonded_neighbours_Å": {"Ga1": "F4 1.75, F2 1.75, F3 1.75, N5 2.04"}, "bader_charges_e": {"Ga1": 2.06, "F2": -0.74, "F3": -0.74, "F4": -0.74, "N5": -1.13}, "homo_lumo_gap_eV": {"r²SCAN+rVV10": 7.44, "HSE06-D3(BJ)": 8.43}, "positions_Å": "Ga1 7.87 8.64 7.91; F2 8.78 9.00 6.46; F3 6.30 7.91 7.69; F4 8.04 9.77 9.24; N5 8.93 7.05 8.63; H6 9.70 6.84 8.01; H7 8.33 6.23 8.69; H8 9.29 7.26 9.55"}, {"state": "GaF₃", "formula": "GaF₃", "bonded_neighbours_Å": {"Ga1": "F4 1.72, F2 1.72, F3 1.72"}, "bader_charges_e": {"Ga1": 2.07, "F4": -0.69}}, {"state": "the surface without its Ga atom and 3 F, with its other metal atoms free to change sites", "formula": "Ga₂₃F₆₉", "other_starts_relaxed_by_dft_lie_higher_by_eV": [0.0, 0.36, 0.37, 0.51], "bonded_neighbours_Å": {"F3": "Ga85 1.89, Ga89 1.92", "F7": "Ga89 1.87, Ga78 1.89", "Ga89": "F20 1.72, F7 1.87, F36 1.90, F3 1.92, F69 1.92", "F20": "Ga89 1.72", "F58": "Ga88 1.88, Ga91 1.97", "Ga88": "F58 1.88, F51 1.88, F56 1.90, F45 1.91, F52 1.92, F43 1.93", "Ga79": "F36 1.85, F32 1.90, F48 1.90, F33 1.91, F19 1.94, F27 2.00", "Ga92": "F34 1.86, F10 1.87, F21 1.87, F14 1.88, F68 1.88, F35 1.92"}, "gap_eV": {"r²SCAN+rVV10": 4.79, "HSE06-D3(BJ)": 6.33}, "dipole_e_Å": 0.28}]}, "run_times": ["r²SCAN+rVV10 relaxation in our DFT code, with the learned potential PET-MAD choosing the steps, 15 runs (92 to 100 atoms): 38 to 312 s each on 16 vCPUs (AMD EPYC, Intel Xeon).", "r²SCAN+rVV10 single point in our DFT code, with a search for lower electronic states, 15 runs (92 to 100 atoms): 47 to 185 s each on 16 vCPUs (AMD EPYC, Intel Xeon, Intel Xeon 6975P-C).", "search for low forms with the learned potential PET-MAD and D3(BJ), 6 runs (92 to 100 atoms): 1,827 to 5,409 s each on 16 vCPUs (AMD EPYC).", "rev-vdW-DF2 single point in our DFT code, with a search for lower electronic states, 4 runs (92 to 100 atoms): 33 to 119 s each on 16 vCPUs (AMD EPYC, Intel Xeon, Intel Xeon Platinum 8259CL).", "RPBE single point in our DFT code, with a search for lower electronic states, 4 runs (92 to 100 atoms): 43 to 85 s each on 16 vCPUs (Intel Xeon).", "HSE06-D3(BJ) single point in our DFT code, with a search for lower electronic states, 4 runs (92 to 100 atoms): 14 to 22 s each on one H100.", "ωB97M-V single point in our DFT code, with a search for lower electronic states, 4 runs (92 to 100 atoms): 26 to 36 s each on one H100.", "search for a molecule's low forms with the learned potential OrbMol-v2, 3 runs (4 to 8 atoms): 16 to 22 s each on 8 vCPUs (AMD EPYC).", "r²SCAN+rVV10 relaxation of a molecule in our DFT code, with the learned potential OrbMol-v2 choosing the steps, 3 runs (4 to 8 atoms): 15 to 19 s each on 16 vCPUs (AMD EPYC).", "r²SCAN+rVV10 single point of a molecule in our DFT code, with a search for lower electronic states, 3 runs (4 to 8 atoms): 29 to 99 s each on 8 vCPUs (AMD EPYC, Intel Xeon).", "rev-vdW-DF2 single point of a molecule in our DFT code, with a search for lower electronic states, 3 runs (4 to 8 atoms): 20 to 91 s each on 8 vCPUs (AMD EPYC, Intel Xeon).", "RPBE single point of a molecule in our DFT code, with a search for lower electronic states, 3 runs (4 to 8 atoms): 10 to 36 s each on 8 vCPUs (AMD EPYC, Intel Xeon).", "HSE06-D3(BJ) single point of a molecule in our DFT code, with a search for lower electronic states, 2 runs (4 atoms): 23 s each on 8 vCPUs (AMD EPYC).", "ωB97M-V single point of a molecule in our DFT code, with a search for lower electronic states, 2 runs (4 atoms): 61 to 68 s each on 8 vCPUs (AMD EPYC).", "HSE06-D3(BJ) single point of a molecule in our DFT code, with a search for lower electronic states (8 atoms): 32 s on 16 vCPUs (Intel Xeon).", "ωB97M-V single point of a molecule in our DFT code, with a search for lower electronic states (8 atoms): 72 s on 16 vCPUs (AMD EPYC)."]}